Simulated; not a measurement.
{"formula": "Sc6RhO12", "space_group": "R-3", "property": "magnetic ground state among collinear orders", "method": {"name": "r²SCAN", "program": "dft", "known_error": "On insulators without a U in our tests, it told rightly whether a magnet has a net moment or is an antiferromagnet in 124 of 135, missed measured ordered moments by 0.4 μB on average, and gave an order to 9 of 22 that really have none. Its competing phases and elements may have used any of our builds. Put on one zero, their energies agreed within 0.13 meV per atom in nine of ten, but about one magnetic run in fifty ended in another state."}, "notes": ["The moments are spins alone, and a site's is that within a sphere whose radius is about 0.4 of its atom's shortest bond. That holds only a third to three quarters of a 4d or 5d ion's spin.", "A label such as O2 counts that element's sites, in the structure's order."], "caution": "Some of these results are doubtful; see the notes after them.", "structure": {"cell": {"a": 9.207, "c": 8.731}, "sites": [["Sc", "18f", 0.0357, 0.2512, 0.6404], ["Rh", "3a", 0, 0, 0], ["O", "18f", 0.026, 0.218, 0.3956], ["O", "18f", 0.029, 0.1891, 0.8816]], "relaxed_in": "r²SCAN", "starting_structure": "a calculated one from the Alexandria database"}, "values": {"magnetic_order": "antiferromagnetic", "kind_of_order_is_decided_in_this_method": true, "net_moment_μB_per_formula_unit": 0.0, "site_moments_μB": {"Rh": [1.25, -1.25], "O2": [0.18, -0.18]}, "list_of_orders": [{"order": "the ground state's order (spins opposed in 1/3 of the Rh–Rh pairs at 6.06 Å)", "energy_meV_per_magnetic_atom": -1.5}, {"order": "parallel spins", "energy_meV_per_magnetic_atom": 0}, {"order": "spins opposed in 2/3 of the Rh–Rh pairs at 6.06 Å", "energy_meV_per_magnetic_atom": 4.2}, {"order": "spins opposed in 5/6 of the Rh–Rh pairs at 6.06 Å", "energy_meV_per_magnetic_atom": 6.1}, {"order": "spins opposed in all of the Rh–Rh pairs at 6.06 Å", "energy_meV_per_magnetic_atom": 7.9}]}, "ground_state": {"method": "r²SCAN", "program": "dft", "energy_above_hull_meV_per_atom": 68}, "notes_on_the_results": {"notes": ["By their coarse meshes of k-points, the list's energies can be several meV off.", "Spins are opposed in 1/3 of the Rh–Rh pairs at 6.06 Å and in 2/3 at 7.88 Å. The spins form alternating (101) layers, 5.9 Å apart. With its spins parallel, the net moment is 3.00 μB per formula unit, which counts the spin outside the spheres too.", "This is the lowest state found from six collinear starts. The list's distances and energies, per Rh, are from rougher runs with fewer k-points, on the structure relaxed from parallel spins. With the full k-points, and relaxed only where that promised a gain, this state lies 1.4 meV per Rh below parallel spins. Relaxing this order promised next to no gain, so its structure is the one to which the parallel start relaxed. The list leaves out the state without moments, which lies at +682.", "Without a U, the gap in r²SCAN of a compound with moments on an open d shell can be several times too narrow.", "The ground state leaves out spin–orbit coupling, which is strong on Rh, and can change or remove the moments, and with them the order and any gap."]}}